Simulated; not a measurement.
{"formula": "Ca2B2O5", "space_group": "P2_1/c", "property": "surface energy and band edges", "of": {"face": "(1 0 -3)", "termination": "O (out of CaBO4), with CaBO3 (out of CaBO4) at 0.53 Å and CaBO at 0.88 Å beneath it as cut"}, "method": {"name": "r²SCAN on a slab, with HSE06 for the band edges that are marked so", "program": "dft", "known_error": "In our tests on ten faces, ionisation energies were on average 0.4 eV off in HSE06 and 0.8 in r²SCAN, and up to 1.1 and 1.7 too low (MgO), and seven faces' affinities 0.3 and 0.4 eV off on average, and up to 0.9 and 1.2; the surface energy is untested."}, "notes": ["The band edges are the crystal's own, and leave out the face's states in the gap.", "The cut isn't flat, but goes round some atoms.", "The cut breaks 11.7 Ca–O (2.32 to 2.42 Å) bonds per nm², for the two new faces together.", "The slab is bare and stoichiometric. A learned potential (PET-OMat) chose its cut and starting positions, from which r²SCAN relaxed it, with its middle held. A reconstruction may have been missed.", "The remaining notes are on the crystal's structure and ground state.", "The gap in r²SCAN is typically 20 to 30% too narrow, by our tests."], "caution": "Some of these results are doubtful; see the notes after them.", "values": {"surface_energy_J_per_m2": 0.62, "ionisation_energy_eV": 6.04, "electron_affinity_eV": 0.66, "ionisation_energy_hse06_eV": 6.87, "electron_affinity_hse06_eV": 0.35, "gap_at_face_eV": 4.7, "filled_surface_states_above_valence_top_eV": 0.3, "empty_surface_states_below_conduction_bottom_eV": 0.37, "tensile_surface_stress_averaged_over_directions_N_per_m": 0.3, "outer_atoms_move_out_from_slab_middle_A": {"O": -0.28}}, "structure": {"cell": {"a": 3.543, "b": 6.344, "c": 19.254, "beta": 92.43}, "sites": [["Ca", "4e", 0.2136, 0.0535, 0.2893], ["Ca", "4e", 0.2517, 0.1905, 0.562], ["B", "4e", 0.3231, 0.7496, 0.0824], ["B", "4e", 0.3368, 0.5362, 0.3436], ["O", "4e", 0.2123, 0.7369, 0.3521], ["O", "4e", 0.259, 0.6919, 0.0152], ["O", "4e", 0.2659, 0.6117, 0.1349], ["O", "4e", 0.2982, 0.0733, 0.7831], ["O", "4e", 0.4684, 0.5464, 0.5962]], "relaxed_in": "r²SCAN", "starting_structure": "a measured one from the Crystallography Open Database", "slab": {"atoms": 216, "thickness_A": 18.9, "surface_cell": {"a": 6.34, "b": 21.59, "gamma": 90.0}}}, "ground_state": {"method": "r²SCAN", "program": "dft", "energy_above_hull_meV_per_atom": 0, "magnetic_order": "none"}, "notes_on_the_results": {"notes": ["The lowest of the face's empty states lies only 1.04 eV under the vacuum level, and so may reach well outside the face.", "Another cut of this face gives 0.61 J/m²."]}, "run_times": {"this_property": ["The learned potential PET-OMat, first guess at the structure, which DFT may not use (36 atoms): 13 s on 4 vCPUs (AMD EPYC).", "The learned potential PET-OMat, screening and relaxations of candidate slabs, 5 runs: from 17 s (at most 128 atoms) to 16 min (at most 128 atoms, 8 faces) on 16 vCPUs (AMD EPYC), summing to 40 min.", "r²SCAN relaxation in a fixed cell, 8 runs (cell with vacuum): from 16 s (36 atoms, 15 k-points, 6 steps) to 2.0 min (216 atoms, 3 k-points, 6 steps) on 16 vCPUs (AMD EPYC), summing to 8.9 min.", "r²SCAN single point, 13 runs: from 11 s (36 atoms, 48 k-points) to 2.2 min (216 atoms, 4 k-points, cell with vacuum) on 16 vCPUs (AMD EPYC), summing to 11 min.", "r²SCAN single point, 2 runs (36 atoms): 17 s (8 k-points, cell with vacuum) and 23 s (32 k-points) on 4 vCPUs (AMD EPYC).", "r²SCAN single point with band energies, 4 runs (cell with vacuum): from 74 s (72 atoms, 24 k-points, bands at 38 k-points) to 7.1 min (216 atoms, 4 k-points, bands at 10 k-points) on 16 vCPUs (AMD EPYC), summing to 17 min.", "r²SCAN single point with band energies, 2 runs (36 atoms, 18 k-points, bands at 1 k-point): 16 to 17 s each on 4 vCPUs (AMD EPYC).", "HSE06 single point with band energies (36 atoms, 18 k-points, bands at 1 k-point): 19 s on 16 vCPUs (AMD EPYC).", "HSE06 single point, 4 runs (cell with vacuum): from 42 s (36 atoms, 8 k-points) to 2.9 min (144 atoms, 2 k-points) on 16 vCPUs (AMD EPYC), summing to 8.6 min.", "Together these used 23 vCPU-hours.", "These runs were for 4 cuts of its faces together."]}}